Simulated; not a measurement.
{"formula": "Al2(CN2)3", "space_group": "R-3c", "property": "barrier to an ion's migration", "of": {"ion": "Al", "charge": 3, "mechanism": "vacancy", "path": "the easiest"}, "method": {"name": "r²SCAN in a supercell, on paths from nudged elastic bands in the learned potential PET-MAD", "program": "The DFT code, with UPET 0.3.1 and ASE 3.30 for the paths", "known_error": ""}, "notes": ["The barrier is the least energy, above the lowest form of one isolated vacancy, at which the hops that were found join into an endless path. The energy to make the vacancy, its binding to other defects, and zero-point motion are left out.", "The supercell has 88 atoms and repeats every 10.9 Å, with the crystal's lattice held. The vacancy is made by removing Al³⁺, against a uniform background charge, so no polaron goes with it. A real vacancy may take a lower charge than that.", "The potential's own figures come from structures that the learned potential PET-MAD relaxed and DFT didn't. The potential was trained on r²SCAN, and has no notion of charge.", "The search follows a limited number of forms and hops, and can miss a lower path.", "Fixed settings of the search for hops, unless a run says otherwise: BFGS relaxes the defect's forms to 0.015 eV/Å or for 150 steps, whichever comes first. Each hop is first relaxed halfway along, in up to 5 of the roomiest ways past the atoms in between. Only hops that may bear on a barrier, and a few more, get a band, by one of those ways. Another way gets one only if its middle lies below that band's top, so a lower way can be missed. A band starts with 5 to 9 images between its ends, and has springs of 1 eV/Å² and the improved tangent. FIRE moves it to 0.3 eV/Å or for 25 steps, and then, with its top image climbing and looser limits for the others, to 0.04 eV/Å or for 80 steps. A band that passes a resting place is split there. A top image that hasn't settled is then moved on its own, by BFGS. A hop is given up if its ends relax to other places, if over 0.12 eV/Å is left on its top image, or if an atom jumps over 2.2 Å between images. In a larger cell BFGS relaxes each form and saddle to 0.01 eV/Å or for 110 steps, with a saddle kept from moving along its unstable mode, or along its band if none is found. It counts as lost there if its fastest atom's distance to one of its 4 nearest neighbours changes by over 0.3 Å. Any band still running 120 minutes into the search is stopped, and so is any relaxation at 180 minutes.", "Fixed settings of the denser bands in PET-MAD: up to 12 hops that still have no saddle, and may decide the easiest path or the barrier that was asked for, get such bands from two starts, and keep the lower. Those have 7 to 35 images between their ends, whatever number the run has set, and springs of 5 eV/Å². FIRE moves them whole for up to 250 steps, and only then do their top images climb, by BFGS. They are given up 220 minutes into the search, and in this potential the search's other two limits on time are 180 minutes longer than usual.", "Fixed settings of DFT's correction of a hop: it takes up to 10 quasi-Newton steps, which start from the potential's force constants and move no atom over 0.2 Å. They end once the next is predicted to change the energy by under 0.02 eV, or 0.06 after the last that is allowed, and that change is added. A saddle whose first forces reach 0.15 eV/Å (rms) is also tested by a step off it, if any step is left.", "The remaining notes are on the crystal's structure and ground state.", "The gap in r²SCAN is typically 20 to 30% too narrow, by our tests."], "caution": "Some of these results are doubtful; see the notes after them.", "structure": {"cell": {"a": 5.429, "c": 27.472}, "sites": [["Al", "12c", 0, 0, 0.1652], ["C", "18e", 0.3137, 0, 0.25], ["N", "36f", 0.001, 0.3874, 0.54]], "relaxed_in": "r²SCAN", "starting_structure": "a calculated one from the Alexandria database"}, "values": {"barrier_eV": 1.69, "path_crosses_the_crystal": "in the ab plane", "hops_calculated_in_DFT": [{"between": "two Al sites", "length_Å": 3.14, "direction": "along ⟨1 −1 0⟩", "saddle_above_the_lowest_form_eV": 1.69}], "neighbours_of_the_moving_ion": {"at_the_limiting_saddle": "3 N at 1.73 to 1.86 Å", "nearest_other_atom_there": "N at 2.52 Å", "nearest_N_there_had_they_not_moved": "1.43 to 1.81 Å", "nearest_N_when_it_is_on_its_lattice_site": "6 at 1.98 to 2.04 Å"}, "by_the_learned_potential_alone": {"barrier_without_size_correction_eV": 1.71, "energies_along_the_limiting_hop_without_size_correction_eV": [0.0, 0.74, 1.71, 1.28, 1.01, 0.92, 1.46, 0.88, 0.17, 0.01], "limiting_hop_bows_by_Å": 1.0}}, "ground_state": {"method": "r²SCAN", "program": "dft", "energy_above_hull_meV_per_atom": 70, "magnetic_order": "none"}, "notes_on_the_results": {"notes": ["The barrier isn't corrected for the strain between the defect and its periodic copies, which is often worth 0.1 eV. The potential's correction, from a cell of 264 atoms (11.1 Å), wasn't applied, since not every form and saddle could be followed into that cell. By a sum over point charges, the charge's interaction with its copies makes the barrier too high by about 1.0 eV divided by the static permittivity, which wasn't calculated.", "In the potential, and before any correction for the cell's size, the limiting hop has a resting place on the way, 0.79 eV below the saddle.", "On the potential's vacancy and saddle, r²SCAN found forces of 0.33 eV/Å (rms). Relaxing them in r²SCAN moved atoms by up to 0.12 Å. That took 2 steps for the vacancy and 2 steps for the saddle.", "Of 5 candidate hops, the potential has a finished band for 3. The search dropped 1 of the 5 beforehand, for lying over about 5 eV halfway or for sliding to another resting place. With no correction for the cell's size, it has the limiting hop's top at 1.71 eV. The lowest hops that this calculation left to the potential are one of 6.27 Å along ⟨1 −1 0⟩, with its top at 3.24 eV; one of 5.55 Å along ⟨2 −2 1⟩, at 4.97 eV by a path that bows 2.5 Å. Those with no finished band include one of 5.48 Å along ⟨−2 2 1⟩, whose roughly relaxed middle lies at 3.66 eV (though its saddle is probably over 4.80).", "Joining hops into one network in all three directions takes 5.28 eV, by a calculation that rests partly on structures which only the potential PET-OMat relaxed. As the potential PET-OMat relaxes it, the path of the 5.28 eV hop bows 2.5 Å, so there may be other ways between its ends, which weren't followed.", "In the supercell the potential has 1.71 eV for the saddle that limits its own easiest path, and on the same structures, with no atom moved, a second potential, PET-OMat, has 1.63 eV."]}, "run_times": {"this_property": ["The learned potential PET-MAD, relaxations and nudged elastic bands for a vacancy's hops, then single points of the smaller cell in PET-OMat (87 atoms, at least 3 paths, minima and saddles relaxed again with 263 atoms): 54 min on 16 vCPUs (AMD EPYC).", "The learned potential PET-MAD, finite-difference Hessian to precondition DFT's steps, 2 runs (87 atoms): 2.2 min each on 4 vCPUs (AMD EPYC).", "r²SCAN single point, 7 runs (87 atoms, 1 k-point, charged cell): 13 to 20 s each on 4 vCPUs, summing to 1.9 min.", "Together these used 15 vCPU-hours."]}}